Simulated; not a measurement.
{"property": "capture of carriers at a defect's level", "host": "4H-SiC", "formula": "SiC", "space_group": "P6_3mc", "defect": "P on a site of Si next to an interstitial H", "symbol": "P_Si–H_i", "level": "(+1/0)", "lies_on": "the hexagonal site of Si", "method": "Every value is calculated by DFT, and not measured, in our plane-wave PAW DFT code. Each is under its method's name: the screened hybrid HSE06; DD-r²SCAN, which is r²SCAN with a share of 1/ε∞ = 0.151 of unscreened exact exchange; the middle-range hybrid HISS; or plain r²SCAN, whose gap is too narrow. The cell has 160 sites, on r²SCAN's lattice, with a shifted 2×2×2 k-mesh and smooth cutoffs centred on 480 eV (HSE06 and HISS) and 510 eV (DD-r²SCAN and r²SCAN). Each charge's start came from a search of many sites, shapes and spins in r²SCAN and HSE06, on an earlier build. HSE06 relaxed those starts. To find two states that a downhill path joins, one charge's structure is then given the other charge and relaxed. Each method relaxed both states at those spins, and followed each along the line through the minima, with closed shells kept unpolarised. Lower electronic states were searched for at both minima's structures, and not at the other points. The points take a looser SCF tolerance than the default, which moved a test's energy by under 0.2 meV. Where the carrier leaves its orbital on the defect, the difference of the two curves is extended as a straight line. Levels have Kumagai and Oba's correction (Phys. Rev. B 89, 195205), and count from that method's own band edges. The ions beyond the cell are added, as a second vibration that a point charge displaces, to the relaxation energies, Huang–Rhys factors, light, barriers and cross-sections. Cross-sections follow Alkauskas, Yan and Van de Walle (Phys. Rev. B 90, 075202), on each method's anharmonic curves. All take HSE06's electron–phonon coupling with the bands within 26 meV of the edge, uncorrected for the cell's charge, and a point charge's Sommerfeld factor at HSE06's harmonic mean mass. That analysis is by our own code. There is no spin–orbit coupling, dispersion term, vibrational entropy or narrowing of the gap by vibrations.", "lab_check": {"result": "This kind missed most of the marks that were set before it was compared with measurements. Only its levels passed. The figures are HSE06's, mostly for Si, Ge and GaN, and no gate oxide or silicon nitride was checked.", "levels": "Passed in HSE06 and DD-r²SCAN, and missed in the other two. 55 of 57 were found, and missed by 0.13 eV on average (10% of the gap), and by up to 0.67. DD-r²SCAN's missed by 0.13, HISS's by 0.18 and r²SCAN's by 0.28. Differences within a host missed by 0.14 eV, which is 90% of their mean size, though those over 0.2 eV had the right sign in 93% of pairs. The only three in oxides (Ga₂O₃ and ZnO) were all about 0.4 eV too shallow (34 to 71% of their depth). HSE06's gaps of GaN and AlN are 8% too narrow, and the other hybrids' 5 to 16% too wide. Oxides' gaps may be further off.", "relaxation_energies": "Missed. 20 were too large by 0.17 eV on average (53% of the measured mean), as an offset and not a factor, and the other hybrids' were larger still. In GaN about 0.07 eV of that comes from how the measured ones are defined. Changes within a host were good to 28%, and those over 0.1 eV had the right sign in 96% of pairs. Ten phonon energies were 37% too low, largely as they leave out the ions beyond the cell.", "light": "Missed. All 16 energies were too low, by 0.45 eV on average (17%; DD-r²SCAN's missed by 12% and HISS's by 11%) and by up to 1.3 in ZnO, though changes over 0.2 eV within a host all had the right sign. Ten widths in GaN were within 11% on average, but their order was unreliable.", "cross_sections": "Missed badly. 30 of 44 got a value. The 16 that release under three times their relaxation energy were off by a median factor of 10, and by up to 10⁵. The other 14 were off by a median factor of about 6,000, and by up to 10¹⁰ or more, nearly all too low, as were all 7 at attractive centres.", "barriers": "Missed. The cross-sections' own had a value for only 11, which missed by 0.02 eV on average, or as much as their size. Of the 16 classical barriers on the curves, 8 were under 0.1 eV, and the rest were 0.12 to 2.3 eV. So a high barrier or a small cross-section here doesn't show that the real capture is slow."}, "known_error": "A random sample, of 69 levels of 25 defects, was repeated in HSE06 in a cell about twice as large, at one k-point. In gaps over 2 eV the levels moved by 0.3% of the gap on average, the relaxation energies by 1.5% of their mean and the barriers by 5% of theirs. In narrower gaps those were 1.3%, 7% and 27%, the last mostly in a few cases. Cross-sections typically moved under twofold, but at worst by over 10⁵ (in Ge). By the later, fuller set of those repeats, about one in nine distances between the minima, and one in seven Huang–Rhys factors, moved by 10% or more. Searching 26 crossings in all coordinates changed their barriers by about 20% of their mean, and lowered 5 by over 0.1 eV. In a small cell, VASP's HSE06 repeated 172 sums of the two relaxation energies to 0.3% of their mean in the wider gaps, and to 0.5% in the narrower. In one more it ended in another electronic state, and was 55% higher. A barrier that rests on an extended curve is rough. Searching 61 defects again, with three times the random moves, found a lower state at 7 of their 183 stable charges (4%).", "definitions": "Q is the mass-weighted distance along the straight line from the higher charge's minimum (x = 0) to the lower's (x = 1). A charge's relaxation energy is its energy at the other's structure above its own minimum. Its phonon energy is from the cell's curvature along Q about that minimum, and its Huang–Rhys factor counts the phonons in its relaxation. A barrier on the curves is the least classical energy at which the two states meet, with the carrier at its band's edge. Tunnelling or a crossing off the line can make a real activation energy far lower, and a repulsive centre's field adds to it. Marcus's is (released − λ)²/4λ, for the mean relaxation energy λ, where the two are within twofold. A capture is inverted if it releases more than the final charge's relaxation energy. Light's energies are vertical ones, between the level and that band's edge. They're given where they lie in the gap and both charges keep the carrier on the defect, and don't show that it glows. A width is at half height, for a Gaussian. It takes one vibration along the line for all those in the cell, and so is narrower than they would give wherever soft and stiff ones both take part. A cross-section is for direct capture by many phonons alone, into one final structure, and is the coefficient over √(3kT/m), with the density-of-states mass. It leaves out capture through excited or hydrogen-like states, other vibrations, Auger capture and light, so a real one can be far larger. The carrier is taken to be in its band, though many oxides trap holes by themselves. A host's atom between the sites, with an empty site beside it, has sometimes just swung aside by about 1 Å, with its bonds whole. A small v is a vacancy.", "notes_with_values_in_HSE06_unless_they_name_another_method": ["Some of these results are doubtful; see the notes after them."], "band_gap_eV": {"HSE06": 3.14, "DD-r²SCAN": 3.5, "HISS": 3.68, "r²SCAN": 2.61}, "level_above_valence_band_eV": {"HSE06": 0.67, "DD-r²SCAN": 0.8, "HISS": 0.93, "r²SCAN": 0.29}, "distance_between_the_minima_u½Å": {"HSE06": 1.32, "DD-r²SCAN": 1.36, "HISS": 1.4, "r²SCAN": 1.32}, "longest_move_of_an_atom_Å": {"HSE06": 0.29, "DD-r²SCAN": 0.29, "HISS": 0.31, "r²SCAN": 0.27}, "part_of_each_relaxation_energy_from_ions_beyond_the_cell_eV": 0.09, "states": [{"charge": 1, "net_spin_μB": 1, "structure_in_HSE06": "One H lies between the sites, with 2 Si at 1.91 to 1.92 Å, 1 P at 2.03 Å and 4 C at 2.04 to 2.28 Å. One P lies on a 4-fold site of Si, with 4 C at 1.82 to 1.84 Å and 1 H at 2.03 Å. Those two atoms are 2.03 Å apart.", "relaxation_is_a_rough_one_from_an_extended_curve_in": "r²SCAN", "relaxation_energy_eV": {"HSE06": 0.76, "DD-r²SCAN": 0.78, "HISS": 0.9, "r²SCAN": 0.66}, "phonon_energy_meV": {"HSE06": 59, "DD-r²SCAN": 59, "HISS": 62, "r²SCAN": 56}, "Huang_Rhys_factor": {"HSE06": 12.0, "DD-r²SCAN": 12.0, "HISS": 14.0, "r²SCAN": 11.0}}, {"charge": 0, "net_spin_μB": 0, "structure_in_HSE06": "One H lies between the sites, with 1 P at 1.58 Å, 2 Si at 1.88 Å and 5 C at 2.12 to 2.25 Å. One P lies on a 4-fold site of Si, with 1 H at 1.58 Å and 4 C at 1.83 to 1.97 Å. Those two atoms are 1.58 Å apart.", "relaxation_energy_eV": {"HSE06": 0.81, "DD-r²SCAN": 0.83, "HISS": 0.93, "r²SCAN": 0.72}, "phonon_energy_meV": {"HSE06": 72, "DD-r²SCAN": 73, "HISS": 76, "r²SCAN": 70}, "Huang_Rhys_factor": {"HSE06": 11.0, "DD-r²SCAN": 11.0, "HISS": 12.0, "r²SCAN": 9.8}}], "electron_capture": {"reaction": "P_Si–H_i(+1) + e⁻ → P_Si–H_i(0)", "centre": "attractive", "energy_released_eV": {"HSE06": 2.47, "DD-r²SCAN": 2.71, "HISS": 2.75, "r²SCAN": 2.32}, "Marcus's_barrier_eV": {"HSE06": 0.9, "DD-r²SCAN": 1.12, "HISS": 0.92, "r²SCAN": 0.95}, "emitted_light_eV": {"HSE06": 1.66, "DD-r²SCAN": 1.87, "HISS": 1.81, "r²SCAN": 1.59}, "its_width_at_0_K_eV": {"HSE06": 0.49, "DD-r²SCAN": 0.49, "HISS": 0.52, "r²SCAN": 0.46}, "absorbed_light_that_frees_the_carrier_eV": {"DD-r²SCAN": 3.48, "HISS": 3.65}, "doubts_on_the_cross_section": "In HSE06 the capture releases over three times its relaxation energy, where one vibration gives far too little, and other routes usually take over. An attractive centre often captures much faster through its hydrogen-like states.", "direct_multiphonon_cross_section_at_300_K_cm²": {"HSE06": 1.8e-21, "DD-r²SCAN": 2.9e-23, "HISS": 2.8e-22, "r²SCAN": 1.1e-21}, "its_range_among_the_hybrids_in_decades": 1.8, "in_HSE06": {"coupling_eV_per_u½Å": 0.067, "coupling_taken_at": "P_Si–H_i(0)", "Sommerfeld_factor_at_300_K": 9.5, "coefficient_at_300_K_cm³_per_s": 3.5e-14, "cross_section_cm²": {"150 K": 1.5e-21, "450 K": 4.5e-21}, "its_activation_energy_near_300_K_eV": 0.04}}, "hole_capture": {"reaction": "P_Si–H_i(0) + h⁺ → P_Si–H_i(+1)", "centre": "neutral", "energy_released_eV": {"HSE06": 0.67, "DD-r²SCAN": 0.8, "HISS": 0.93, "r²SCAN": 0.29}, "barrier_on_the_curves_eV": {"HSE06": 0.0, "DD-r²SCAN": 0.0, "HISS": 0.0, "r²SCAN": 0.07}, "Marcus's_barrier_eV": {"HSE06": 0.0, "DD-r²SCAN": 0.0, "HISS": 0.0, "r²SCAN": 0.06}, "absorbed_light_that_frees_the_carrier_eV": {"HSE06": 1.48, "DD-r²SCAN": 1.63, "HISS": 1.87, "r²SCAN": 1.01}, "direct_multiphonon_cross_section_at_300_K_cm²": {"HSE06": 7.9e-16, "DD-r²SCAN": 9.3e-16, "HISS": 9.4e-16, "r²SCAN": 1.1e-16}, "its_range_among_the_hybrids_in_decades": 0.1, "in_HSE06": {"coupling_eV_per_u½Å": 0.013, "coupling_taken_at": "P_Si–H_i(+1)", "Sommerfeld_factor_at_300_K": 1.0, "coefficient_at_300_K_cm³_per_s": 7.2e-09, "cross_section_cm²": {"150 K": 1.2e-15, "450 K": 6e-16}, "its_activation_energy_near_300_K_eV": -0.02}}, "agreement_between_methods": {"the_level_lies": {"in the gap's lower half": "HSE06, DD-r²SCAN, HISS and r²SCAN"}, "the_lower_barrier_on_the_curves_is": {"the hole's": "HSE06, DD-r²SCAN, HISS and r²SCAN"}, "the_electron's_capture_is": {"inverted": "HSE06, DD-r²SCAN, HISS and r²SCAN"}, "the_hole's_capture_is": {"not inverted": "HSE06 and r²SCAN", "inverted": "DD-r²SCAN and HISS"}, "range_of_λ_among_the_hybrids_as_percent_of_its_mean": 16}, "atoms_in_HSE06": {"orbital_that_takes_the_carrier": "By Löwdin's projections at x = 0.5 and one k-point, which can make like atoms differ, it has 40% on H1 (mostly s), and 4% on the half of the atoms that is furthest from the defect.", "bonds_and_near_distances_that_change_most_Å_from_+1_to_0": ["H1–P1 2.034 → 1.583", "C3–P1 1.827 → 1.973", "Si4–C1 1.917 → 1.884", "C2–Si5 1.917 → 1.885", "Si6–C1 1.918 → 1.886", "C2–Si7 1.918 → 1.886"], "columns": "atom | place at x = 0, in Å from the defect's middle | move to x = 1, in Å | moments at x = 0 and 1, in μB | Bader charges likewise", "nearest_atoms": ["H1 | 0.80 -0.46 0.42 | -0.16 0.09 -0.22 | 0.27 0.00 | -0.11 -0.60", "P1 | -0.80 0.46 -0.42 | 0.16 -0.09 0.06 | 0.05 0.00 | 2.41 2.30", "C1 | 0.67 1.34 -1.04 | 0.03 0.05 -0.03 | 0.03 0.00 | -2.58 -2.60", "C2 | -0.82 -1.25 -1.04 | -0.03 -0.05 -0.03 | 0.03 0.00 | -2.57 -2.60", "C3 | -2.29 1.32 -1.03 | 0.04 -0.02 0.02 | 0.01 0.00 | -2.60 -2.50", "C4 | -0.81 0.47 1.42 | -0.02 0.01 0.05 | 0.03 0.00 | -2.54 -2.58", "Si1 | 2.26 0.44 -0.41 | -0.04 -0.01 0.01 | 0.07 0.00 | 2.83 2.84", "Si2 | 0.75 -2.18 -0.41 | -0.01 0.04 0.01 | 0.07 0.00 | 2.82 2.84", "C5 | 2.28 0.47 1.49 | 0.00 0.01 0.00 | 0.05 0.00 | -2.81 -2.84", "C6 | 0.73 -2.20 1.49 | -0.01 -0.01 0.00 | 0.05 0.00 | -2.81 -2.84", "C7 | 2.29 -1.32 -1.07 | 0.00 0.00 -0.01 | 0.04 0.00 | -2.83 -2.85", "Si3 | 2.29 -1.32 2.12 | -0.02 0.01 -0.02 | 0.02 0.00 | 2.86 2.86", "Si4 | 0.72 3.15 -0.41 | 0.00 0.01 -0.01 | 0.01 0.00 | 2.85 2.86", "Si5 | -2.37 -2.20 -0.41 | -0.01 -0.01 -0.01 | 0.01 0.00 | 2.85 2.86", "Si6 | 0.72 1.35 -2.96 | 0.00 0.01 0.00 | 0.01 0.00 | 2.86 2.87", "Si7 | -0.81 -1.30 -2.96 | -0.01 -0.01 0.00 | 0.01 0.00 | 2.86 2.87"]}, "curves_in_HSE06": {"columns": "x | Q in u½Å | the cell's energy in eV above its own minimum, of P_Si–H_i(+1) | of P_Si–H_i(0). Brackets mark a point that the curve leaves out, as one charge's electrons are changing their state there or before it, and a dash one that wasn't obtained.", "points": ["-1.74 | -2.30 | 2.612 | 4.921", "-1.30 | -1.72 | 1.412 | 3.444", "-0.87 | -1.15 | 0.615 | 2.293", "-0.45 | -0.59 | 0.154 | 1.402", "0.00 | 0.00 | 0.000 | 0.719", "0.25 | 0.33 | 0.045 | 0.432", "0.50 | 0.66 | 0.174 | 0.210", "0.75 | 0.99 | 0.382 | 0.059", "1.00 | 1.32 | 0.672 | 0.000", "1.40 | 1.85 | (1.144) | 0.221", "1.63 | 2.15 | – | 0.656", "1.86 | 2.46 | – | 1.464", "2.07 | 2.73 | – | 2.672"]}, "host_crystal": {"primitive_cell_Å": ["3.0779 0.0000 0.0000", "-1.5390 2.6655 0.0000", "0.0000 0.0000 10.0772"], "supercell_matrix": [[0, 4, 0], [2, -1, -1], [-5, -2, 0]], "nearest_image_Å": 12.3, "means_over_directions_in_r²SCAN": {"optical_permittivity": 6.64, "static_permittivity": 10.0, "mean_longitudinal_optical_phonon_meV": 121}, "masses_of_one_band_and_valley_in_HSE06": {"electron": {"density_of_states": 0.35, "harmonic_mean": 0.34}, "hole": {"density_of_states": 1.6, "harmonic_mean": 0.68}}}, "notes_on_the_results": {"notes_with_values_in_HSE06_unless_they_name_another_method": ["This P_Si–H_i(+1) lies 0.20 eV above the lowest that was found at that charge, and so is metastable. The level between the two charges' lowest states is at 0.88 eV from the valence band's edge.", "P_Si–H_i(+1) is never the lowest charge (a negative U), by at least 0.48 eV: +2 and 0 are equal at 1.35 eV from the valence band's edge, though their lowest states and its own aren't all on one kind of site."]}, "run_times": ["HSE06 relaxation and search for lower electronic states in our DFT code, 4 runs (161 atoms): 23 to 29 s each on one H100.", "HSE06 in our DFT code: both charges' relaxations, the points of both curves, and the searches for lower electronic states (161 atoms): 177 s on one H100.", "HSE06 relaxation of the perfect supercell, and band edges in the primitive cell, in our DFT code (160 atoms): 14 s on one H200.", "HSE06 electron–phonon couplings with the band edges in our DFT code (161 atoms): 125 s on one H100.", "DD-r²SCAN in our DFT code: both charges' relaxations, the points of both curves, and the searches for lower electronic states (161 atoms): 237 s on one H100.", "DD-r²SCAN relaxation of the perfect supercell, and band edges in the primitive cell, in our DFT code (160 atoms): 15 s on one H200.", "HISS in our DFT code: both charges' relaxations, the points of both curves, and the searches for lower electronic states (161 atoms): 214 s on one H100.", "HISS relaxation of the perfect supercell, and band edges in the primitive cell, in our DFT code (160 atoms): 38 s on one H200.", "r²SCAN in our DFT code: both charges' relaxations, the points of both curves, and the searches for lower electronic states (161 atoms): 1,235 s on 32 vCPUs (AMD EPYC 9755).", "r²SCAN relaxation of the perfect supercell, and band edges in the primitive cell, in our DFT code (160 atoms): 17 s on 32 vCPUs (AMD EPYC)."]}